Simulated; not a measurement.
{"formula": "SrCaIn4O8", "space_group": "R3m", "property": "elastic stiffness", "method": {"name": "r²SCAN, from the stresses under strains of about 1% with the atoms relaxed, at 0 K", "program": "dft", "known_error": "In our tests of r²SCAN on semiconductors and insulators without moments, the bulk modulus was typically 6% from the measured one (167 crystals), and the shear modulus 4%, mostly too high (57)."}, "notes": ["The constants are the independent ones, in Voigt's notation, with x along a and y in the plane of a and b.", "The first three moduli are a polycrystal's, as Hill's means of Reuss's and Voigt's bounds, and they give the sound speeds and the Debye temperature. The hydrostatic bulk modulus is a single crystal's, in the limit of zero pressure. The minimum conductivity is Cahill's estimate of what vibrations alone would carry in the same solid fully disordered, at high temperature, and isn't the crystal's.", "An elastically stable crystal can still have unstable vibrations.", "The remaining notes are on the crystal's structure and ground state.", "The gap of an oxide of Zn, Cd, In or tetravalent Sn in r²SCAN is often half the real one."], "values": {"bulk_modulus_GPa": 128, "shear_modulus_GPa": 34.5, "young_modulus_GPa": 95.0, "poisson_ratio": 0.38, "elastically_stable": true, "elastic_constants_GPa": {"C11": 188, "C12": 107, "C13": 93.6, "C33": 187, "C44": 28.4, "C14": 11.9}, "density_g_per_cm3": 5.78, "hydrostatic_bulk_modulus_GPa": 128, "bulk_modulus_bounds_GPa": [128, 128], "shear_modulus_bounds_GPa": [31.7, 37.3], "universal_anisotropy_index": 0.88, "bulk_over_shear_modulus": 3.7, "young_moduli_along_x_y_z_GPa": [105, 105, 128], "linear_compressibilities_along_x_y_z_per_TPa": [2.49, 2.49, 2.86], "longitudinal_sound_speed_km_per_s": 5.48, "transverse_sound_speed_km_per_s": 2.44, "mean_sound_speed_km_per_s": 2.76, "debye_temperature_K": 335, "minimum_lattice_thermal_conductivity_W_per_m_K": 0.96}, "structure": {"cell": {"a": 6.607, "c": 16.298}, "sites": [["Sr", "3a", 0, 0, 0], ["Ca", "3a", 0, 0, 0.3765], ["In", "3a", 0, 0, 0.7591], ["In", "9b", 0.1633, 0.8367, 0.2121], ["O", "3a", 0, 0, 0.1429], ["O", "3a", 0, 0, 0.6235], ["O", "9b", 0.1592, 0.8408, 0.4697], ["O", "9b", 0.1865, 0.8135, 0.9494]], "relaxed_in": "r²SCAN", "starting_structure": "a calculated one from the Alexandria database"}, "ground_state": {"method": "r²SCAN", "program": "dft", "energy_above_hull_meV_per_atom": 104, "magnetic_order": "none"}, "run_times": {"this_property": ["r²SCAN relaxation in a fixed cell for the elastic constants, 5 runs (14 atoms, 108 k-points): from 12 s (2 steps) to 20 s (5 steps) on 16 vCPUs, summing to 88 s."]}}